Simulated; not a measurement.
{"layers_of": "NH2", "formula": "H2N", "series": "Only the coverage changes.", "face": "η₂-CuAl(001)", "about": "Part of a network of reactions for the thermal atomic layer deposition of CuAl on itself. The slab was cut from the crystal at rev-vdW-DF2's lattice (a = 12.064, b = 4.085, c = 6.914 Å), and is 11.3 Å thick, with its lowest 70% of atoms held and Al and Cu outermost. That cell is monoclinic, with β = 124.9°. In rev-vdW-DF2 it had the lowest surface energy of 43 endings of 6 low-index faces that aren't polar, each in its smallest cell, at chemical potentials midway between those of the film's equilibria with its two neighbouring solids. In rev-vdW-DF2's tests of this slab with Cl, CO and an adatom, a finer k-mesh than the energies' moved an energy of adsorption by up to 0.02 eV (1.6%), a wider cell (where the site was the same) by 0.01 eV (1.1%), and more held layers by 0.05 eV (3.6%), where the percentages are of those energies' mean size. The film is taken to be this form of the crystal, though it may grow in another, or be amorphous.", "method": "Plane-wave PAW DFT in our DFT code. rev-vdW-DF2 made the structures and vibrations, from starts that learned potentials proposed, and r²SCAN+rVV10, optB88-vdW and RPBE are single points on those structures. optB88-vdW is close kin to rev-vdW-DF2, so their agreement shows little. RPBE has no dispersion, so it binds large fragments too weakly, to the slab and to each other. A star marks what is adsorbed. Energies are electronic, with no zero-point energy unless they say so. PET-MAD ran with D3 dispersion. The slab is Al60Cu55, with its lowest 80 atoms held, in a cell of 1.23 nm² by 27.5 Å, with a dipole correction. Its k-mesh is 2×2 shifted for structures and 3×3 shifted for energies, which are extrapolated from a Gaussian smearing of 0.2 eV. Each energy had a search for lower electronic states. rev-vdW-DF2's also tested for a magnet, and the other methods have spin only where it found one. Each layer is the lowest that was found with every copy whole and touching the slab, and with no atom of the slab over about 1.8 Å from its site. It has to repeat with the cell, so an order that doesn't fit is missed. Copies may not come within bonding distance, of about 1.25 single bonds, except by metal, Si or B atoms, or as bare P. Nothing here tests a layer against breaking up, or against a compound of the film.", "known_errors": ["Against 9 binding energies of H, O and small molecules on Ru, Rh and Ir, derived from measurements, the mean absolute error was 0.33 eV (29% of the mean size) in rev-vdW-DF2, 0.49 (43%) in r²SCAN+rVV10, 0.33 (29%) in optB88-vdW and 0.29 (25%) in RPBE. In rev-vdW-DF2, all of them were too strong. RPBE's error is mostly that of NH₃ and two alkanes, which it binds too weakly or not at all. In rev-vdW-DF2, 7 differences between them of over 0.2 eV (0.61 on average) were 25% off, and 100% had the right sign. So rev-vdW-DF2 missed our pass mark (0.2 eV and 25%, with differences under 50% off and 85% right in sign). Trends between faces are barely tested. No measured case had a halogen, a precursor or a large ligand, or was on Mo or a compound.", "Against the 7 densest layers seen in vacuum on Ru and Rh, the mean absolute error was 0.10 of a layer (17% of the mean size) in rev-vdW-DF2, 0.14 (23%) in r²SCAN+rVV10, 0.10 (17%) in optB88-vdW and 0.08 (14%) in RPBE. Ours end where one more molecule binds by under 30 kT, partly at assumed temperatures, and Cl's and Br's were 56% and 31% too dense in rev-vdW-DF2, though slow sticking may limit the measured ones. Against 2 measured falls of binding with coverage on Ru, the mean absolute error was 0.18 eV (41% of the mean size) in rev-vdW-DF2, 0.15 (34%) in r²SCAN+rVV10, 0.18 (40%) in optB88-vdW and 0.07 (16%) in RPBE. So rev-vdW-DF2 met our pass mark (20% in the layers, and 0.2 eV and 50% in the falls). No measured case was of a large ligand, or on Mo or a compound.", "For 42 random fragments and faces, a search twice as long from another seed differed by 0.010 eV a copy on average over 216 counts (4% of their mean change with coverage), and 0.24 at worst, where no atom of the slab had moved by over 0.8 Å. Where one had, it was 0.037 eV a copy on average over 69 counts (11% of their mean change with coverage), and 0.23 at worst.", "In 54 random cases with no spin in the narrower cells, VASP's r²SCAN+rVV10 gave the changes in a copy's mean energy with coverage within 0.011 eV of this program's on average (2.4% of their mean size), and 0.05 eV at worst."], "search": "At each count the learned potential PET-MAD began 64 to 96 relaxations, of ordered and random arrangements and of changes to the lowest. Another learned potential also ranked the lowest, with short anneals. DFT relaxed up to 4 of each count, and a lower one may exist.", "reaction": "NH3(g) → NH2* + 0.5 H2(g)", "how_to_read": "A further copy's energy is the mean for those added since the row before. Structures have z from the clean slab's highest atom. Distances between copies leave out H. Only the last listed copy vibrates, with everything else still, and it needn't be a typical one.", "clean_face_in_rev-vdW-DF2": {"sides_Å": [[11.86, 0.0], [-5.73, 10.39]], "repeats_of_its_smallest_cell": 5, "work_function_eV": 4.09, "highest_atoms_Å": "Cu -0.30 7.53 -1.24; Cu -3.82 9.61 -1.24; Cu 3.22 5.45 -1.24; Cu 6.74 3.37 -1.24; Cu 10.25 1.30 -1.24; Cu 7.70 0.99 -1.13; Cu 4.18 3.06 -1.13; Cu 5.49 9.30 -1.13; Cu -2.85 7.22 -1.13; Cu 0.66 5.14 -1.13; Al -1.62 9.31 -0.19; Al 0.59 1.00 -0.19; Al 1.90 7.24 -0.19; Al 5.42 5.16 -0.19; Al 8.94 3.08 -0.19; Cu 0.84 9.46 -0.05; Cu 3.05 1.15 -0.05; Cu 4.36 7.38 -0.05; Cu 7.88 5.30 -0.05; Cu -0.47 3.23 -0.05; Al 5.52 1.32 0.00; Al 2.00 3.39 0.00; Al 3.31 9.63 0.00; Al 6.83 7.55 0.00; Al -1.51 5.47 0.00"}, "layers": [{"copies": 1, "per_nm²": 0.8, "each_further_copy_eV": {"rev-vdW-DF2": -1.26, "r²SCAN+rVV10": -1.25, "optB88-vdW": -1.37, "RPBE": -0.86, "range": "0.51 eV, 43% of their mean size (0.12 eV without RPBE)", "signs": "agree"}, "in_rev-vdW-DF2": {"copies_by_their_bonds": {"N to 2 Al": 1}, "bonds_to_the_slab_Å": {"N–Al": "2.04 to 2.05"}, "mean_bader_charge_e": -0.85, "work_function_eV": 3.81, "largest_move_of_a_slab_atom_Å": 0.53, "the_last_copy's_wavenumbers_cm-1": "172 300 391 536 830 846 1485 3290 3378", "structure_Å": "N 5.02 10.49 1.50; H 5.32 9.74 2.14; H 4.72 11.29 2.09"}}, {"copies": 5, "per_nm²": 4.1, "mean_of_all_copies_eV": {"rev-vdW-DF2": -0.99, "r²SCAN+rVV10": -1.0, "optB88-vdW": -1.09, "RPBE": -0.58}, "in_rev-vdW-DF2": {"copies_by_their_bonds": {"N to 2 Al": 4, "N to 1 Al": 1}, "bonds_to_the_slab_Å": {"N–Al": "1.87 to 2.06"}, "to_the_nearest_other_copy_Å": "2.95 to 4.33", "mean_bader_charge_e": -0.87, "work_function_eV": 3.01, "largest_move_of_a_slab_atom_Å": 1.06, "the_last_copy_is_bonded": "N to 2 Al", "the_last_copy's_wavenumbers_cm-1": "175 371 380 535 811 828 1455 3201 3324", "structure_Å": "N 5.26 10.58 1.58; H 5.70 9.75 2.05; H 5.06 11.31 2.28; N 0.05 6.19 1.58; H 0.27 5.42 2.23; H -0.22 7.00 2.16; N 6.89 8.18 2.08; H 7.79 8.54 2.41; H 6.59 7.45 2.74; N 7.41 2.33 1.60; H 7.74 1.62 2.26; H 7.15 3.16 2.15; N 5.18 0.08 1.18; H 5.91 -0.51 1.62; H 4.50 0.34 1.91"}}, {"copies": 7, "per_nm²": 5.7, "mean_of_all_copies_eV": {"rev-vdW-DF2": -0.92, "r²SCAN+rVV10": -0.95, "optB88-vdW": -1.02, "RPBE": -0.49}, "in_rev-vdW-DF2": {"copies_by_their_bonds": {"N to 2 Al": 6, "N to 1 Al": 1}, "bonds_to_the_slab_Å": {"N–Al": "1.88 to 2.05"}, "to_the_nearest_other_copy_Å": "2.92 to 3.96", "mean_bader_charge_e": -0.9, "work_function_eV": 2.62, "largest_move_of_a_slab_atom_Å": 0.94, "the_last_copy_is_bonded": "N to 2 Al", "the_last_copy's_wavenumbers_cm-1": "165 377 409 540 818 838 1448 3218 3321", "structure_Å": "N 5.10 10.44 1.70; H 5.48 9.60 2.19; H 4.93 11.19 2.38; N 0.07 6.22 1.59; H 0.32 5.48 2.27; H -0.23 7.04 2.13; N 3.94 4.48 1.66; H 4.29 3.73 2.27; H 3.70 5.28 2.26; N 6.79 8.11 2.13; H 7.67 8.53 2.42; H 6.62 7.32 2.77; N 7.21 2.26 1.59; H 7.51 1.53 2.25; H 6.90 3.07 2.15; N -2.08 4.05 1.19; H -1.29 3.48 1.56; H -2.58 4.44 2.01; N 4.95 0.11 1.11; H 5.62 -0.46 1.65; H 4.22 0.45 1.76"}}, {"copies": 10, "per_nm²": 8.1, "mean_of_all_copies_eV": {"rev-vdW-DF2": -0.81, "r²SCAN+rVV10": -0.84, "optB88-vdW": -0.92, "RPBE": -0.36}, "in_rev-vdW-DF2": {"copies_by_their_bonds": {"N to 2 Al": 6, "N to 1 Al": 3, "N to 1 Al and 1 Cu": 1}, "bonds_to_the_slab_Å": {"N–Al": "1.86 to 2.04", "N–Cu": "2.09"}, "to_the_nearest_other_copy_Å": "2.75 to 3.16", "mean_bader_charge_e": -0.85, "work_function_eV": 2.69, "largest_move_of_a_slab_atom_Å": 1.2, "the_last_copy_is_bonded": "N to 1 Al", "the_last_copy's_wavenumbers_cm-1": "195 207 355 504 537 673 1510 3383 3473", "structure_Å": "N 11.07 0.06 1.72; H 11.47 -0.80 2.18; H 10.90 0.78 2.43; N 0.17 6.12 1.45; H 0.53 5.35 2.05; H -0.22 6.89 2.03; N 4.41 4.60 1.69; H 4.90 3.97 2.34; H 4.13 5.43 2.23; N 6.73 7.99 2.12; H 7.62 8.32 2.50; H 6.41 7.22 2.72; N 7.19 2.37 1.50; H 7.44 1.83 2.35; H 6.86 3.28 1.84; N -1.99 3.96 1.12; H -1.18 3.39 1.44; H -2.43 4.34 1.98; N 4.89 0.28 1.21; H 5.48 -0.15 1.93; H 4.12 0.76 1.70; N 1.79 3.66 2.40; H 2.16 3.95 3.31; H 1.15 2.88 2.54; N 2.29 9.64 1.61; H 2.40 8.81 2.20; H 1.95 10.40 2.22; N -1.86 8.27 2.12; H -2.46 7.46 2.26; H -1.91 8.85 2.97"}}, {"copies": 12, "per_nm²": 9.7, "mean_of_all_copies_eV": {"rev-vdW-DF2": -0.73, "r²SCAN+rVV10": -0.78, "optB88-vdW": -0.83, "RPBE": -0.25}, "in_rev-vdW-DF2": {"copies_by_their_bonds": {"N to 2 Al": 5, "N to 1 Al": 3, "N to 1 Al and 1 Cu": 3, "N to 2 Al and 1 Cu": 1}, "bonds_to_the_slab_Å": {"N–Al": "1.88 to 2.07", "N–Cu": "2.03 to 2.23"}, "to_the_nearest_other_copy_Å": "2.72 to 2.97", "mean_bader_charge_e": -0.82, "work_function_eV": 2.55, "largest_move_of_a_slab_atom_Å": 1.53, "the_last_copy_is_bonded": "N to 2 Al", "the_last_copy's_wavenumbers_cm-1": "260 369 501 577 768 921 1491 3274 3369", "structure_Å": "N -1.89 9.03 2.02; H -2.20 8.15 2.42; H -1.14 9.40 2.61; N 1.98 0.85 1.61; H 2.02 1.57 2.33; H 2.49 0.02 1.99; N 6.41 2.17 1.65; H 6.53 1.55 2.46; H 5.94 3.00 2.00; N 2.13 9.48 1.60; H 2.17 8.55 2.02; H 1.72 10.08 2.32; N 4.14 4.29 1.65; H 4.19 3.27 1.78; H 4.27 4.73 2.57; N -0.97 6.04 2.03; H -1.67 5.82 2.75; H -0.68 7.01 2.21; N 0.96 3.64 1.50; H 0.29 4.35 1.85; H 1.08 2.95 2.25; N 6.99 7.70 2.11; H 7.71 8.27 2.56; H 6.90 6.82 2.63; N 2.01 6.35 1.66; H 2.80 6.68 2.22; H 1.16 6.29 2.25; N 5.35 10.03 1.86; H 5.73 9.08 2.07; H 5.35 10.54 2.75; N 9.42 4.10 0.71; H 10.07 3.47 0.16; H 9.72 4.02 1.69; N 9.15 1.57 1.74; H 10.10 1.96 1.78; H 8.84 1.44 2.72"}}, {"copies": 15, "per_nm²": 12.2, "mean_of_all_copies_eV": {"rev-vdW-DF2": -0.46, "r²SCAN+rVV10": -0.49, "optB88-vdW": -0.55, "RPBE": 0.07}, "in_rev-vdW-DF2": {"copies_by_their_bonds": {"N to 1 Al and 1 Cu": 5, "N to 2 Al": 5, "N to 1 Al": 5}, "bonds_to_the_slab_Å": {"N–Al": "1.91 to 1.97", "N–Cu": "1.98"}, "to_the_nearest_other_copy_Å": "2.69 to 2.84", "mean_bader_charge_e": -0.8, "work_function_eV": 2.42, "largest_move_of_a_slab_atom_Å": 0.72, "the_last_copy_is_bonded": "N to 1 Al", "the_last_copy's_wavenumbers_cm-1": "246 286 449 457 625 704 1480 3366 3471", "structure_Å": "N -2.05 10.24 1.38; H -2.87 9.98 1.93; H -1.27 10.50 2.00; N 1.47 8.17 1.38; H 0.65 7.90 1.93; H 2.25 8.42 2.00; N 4.98 6.09 1.38; H 4.17 5.82 1.93; H 5.76 6.34 2.00; N 8.50 4.01 1.38; H 7.69 3.75 1.93; H 9.28 4.27 2.00; N 0.16 1.93 1.38; H -0.66 1.67 1.93; H 0.94 2.19 2.00; N 9.01 1.18 1.60; H 9.58 1.34 2.44; H 8.03 1.07 1.97; N 6.80 9.49 1.60; H 7.37 9.65 2.44; H 5.82 9.38 1.97; N -1.55 7.41 1.60; H -0.97 7.57 2.44; H -2.52 7.30 1.97; N 1.97 5.34 1.60; H 2.55 5.50 2.44; H 0.99 5.23 1.97; N 5.49 3.26 1.60; H 6.06 3.42 2.44; H 4.51 3.15 1.97; N 6.26 0.75 2.18; H 6.50 -0.24 2.29; H 5.96 1.14 3.07; N 4.05 9.06 2.18; H 4.29 8.07 2.29; H 3.75 9.45 3.07; N 7.56 6.98 2.18; H 7.80 5.99 2.29; H 7.27 7.38 3.07; N -0.78 4.90 2.18; H -0.54 3.92 2.29; H -1.08 5.30 3.07; N 2.74 2.82 2.17; H 2.98 1.84 2.29; H 2.44 3.22 3.07"}}], "denser_layers": "With 16 copies PET-MAD's relaxations left no such layer: one of the slab's atoms left its site (23 starts); two copies came within bonding distance (9 starts). DFT didn't try that count. So the last row is where the search ended, and a real layer may saturate before or after it.", "lower_structures": ["In rev-vdW-DF2, with 12 in the cell, a start in which one of the slab's atoms left its site ended 0.55 eV a cell lower, so that layer is at best metastable.", "In rev-vdW-DF2, with 15 in the cell, a start in which one of the slab's atoms left its site ended 3.69 eV a cell lower, so that layer is at best metastable."], "doubts": ["Some of these results are doubtful; see the notes after them."], "notes_on_the_results": {"doubts": ["With 5, 7, 10, 12 in the cell, atoms of the slab move by up to 1.5 Å, which the listed structures don't show. So those energies include a lifting of atoms or a rebuilding of the face, which wasn't searched for itself. They can lie several eV a cell above the lowest, so no further copy's energy is listed between such a row and the next."]}, "run_times": ["a search for a fragment's layers with the learned potential PET-MAD (175 atoms): 4,572 s on 16 vCPUs (Intel Xeon).", "anneals by molecular dynamics, and relaxations with a learned potential, and not DFT, 6 runs (118 to 160 atoms): 103 to 140 s each on one shared H100.", "relaxations with a learned potential, and not DFT, 6 runs (118 to 160 atoms): 1 to 4 s each on one shared H100.", "rev-vdW-DF2 relaxation of a slab in our DFT code, 24 runs (115 to 160 atoms): 86 to 660 s each on 16 vCPUs (AMD EPYC, Intel Xeon).", "rev-vdW-DF2 single point on a slab in our DFT code, with a search for lower electronic states, 8 runs (115 to 160 atoms): 61 to 696 s each on 16 vCPUs (AMD EPYC, Intel Xeon).", "r²SCAN+rVV10 single point on a slab in our DFT code, with a search for lower electronic states, 7 runs (115 to 160 atoms): 171 to 322 s each on 16 vCPUs (AMD EPYC, Intel Xeon).", "optB88-vdW single point on a slab in our DFT code, with a search for lower electronic states, 7 runs (115 to 160 atoms): 72 to 266 s each on 16 vCPUs (AMD EPYC, Intel Xeon).", "RPBE single point on a slab in our DFT code, with a search for lower electronic states, 7 runs (115 to 160 atoms): 43 to 214 s each on 16 vCPUs (AMD EPYC, Intel Xeon).", "rev-vdW-DF2 force constants of an adsorbate by finite differences in our DFT code, 6 runs (118 to 160 atoms): 393 to 1,147 s each on 16 vCPUs (AMD EPYC, Intel Xeon)."]}